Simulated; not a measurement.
{"formula": "NiTe2", "space_group": "P-3m1", "property": "relaxed structure and ground state", "method": {"name": "vdW-DF3-opt2", "program": "VASP 6.6.1", "in_general": "The crystal is relaxed with density functional theory in VASP, a plane-wave PAW code, using vdW-DF3-opt2, a nonlocal van der Waals functional, with spin. DFT starts from a learned potential's guess (PET-MAD or PET-OMat) where that lies near the starting structure, and from the starting structure too where the guess goes far. A few collinear magnetic orders are tried wherever a moment survives, and the relaxation keeps the starting symmetry unless such an order lowers it. All this is at 0 K, for perfectly ordered crystals, without zero-point energy, spin–orbit coupling or a Hubbard U. VASP gives the energies, forces and stresses, and our own optimiser moves the atoms and the cell, with the stress corrected for the finite cutoff."}, "structure": {"cell": {"a": 3.864, "c": 5.225}, "sites": [["Ni", "1a", 0, 0, 0], ["Te", "2d", "1/3", "2/3", 0.2516]], "relaxed_in": "vdW-DF3-opt2", "starting_structure": "a measured one from the Crystallography Open Database", "before_relaxation": {"space_group": "P-3m1", "cell": {"a": 3.869, "c": 5.308}, "sites": [["Ni", "1a", 0, 0, 0], ["Te", "2d", "1/3", "2/3", 0.25]]}}, "values": {"volume_Å3_per_atom": 22.52, "density_g_per_cm3": 7.71, "formation_energy_eV_per_atom": -0.242, "band_gap_eV": 0.0, "magnetic_order": "none"}, "measured": ["Measured at an unlisted temperature: a = 3.869 Å and c = 5.308 Å (Tengner, Zeitschrift für anorganische und allgemeine Chemie 239, 126, 1938; COD 1539163). Cells that old were often given in kX units, and so may be 0.2% too short. The relaxed volume is 1.8% smaller. In the measured cell, the relaxed fractional coordinates put every atom within 0.01 Å of its measured place."], "notes_on_the_results": {"notes": ["Relaxed NiTe₂: space group P-3m1, 3 atoms in the primitive cell, 22.52 Å³ per atom, 7.71 g/cm³", "Neighbours: Ni has 6 Te at 2.59 Å [NiTe₆ octahedron, angles 83 to 97°]. Te has 3 Ni at 2.59 Å. The shortest Ni–Ni distance is 3.86 Å.", "The strongest bonds, judged by their lengths, form layers, and the shortest contact between those is Te–Te at 3.42 Å.", "Formation energy: −0.242 eV per atom, from ferromagnetic fcc Ni (space group Fm-3m) and trigonal Te (space group P3_121).", "Magnetism: no moments. No lower state came from starting with parallel or opposed spins.", "Band gap (vdW-DF3-opt2): none, so it is a metal. The density of states at the Fermi level, averaged over about 0.1 eV, is 0.58 per eV per atom."]}, "run_times": {"this_calculation": ["VASP, vdW-DF3-opt2 single point, 8 runs (light settings): from 18 s (3 atoms, 100 k-points, spin-polarised) to 98 s (6 atoms, 192 k-points, spin-polarised) on 16 vCPUs, summing to 6.7 min.", "The learned potential PET-OMat, finite-difference Hessian to precondition DFT's relaxation, 2 runs (3 atoms): 7 to 10 s each on 4 vCPUs (Intel Xeon).", "VASP, vdW-DF3-opt2 relaxation, 2 runs (3 atoms): 88 s (384 k-points, 4 steps) and 2.9 min (1,920 k-points, 3 steps) on 16 vCPUs.", "VASP, vdW-DF3-opt2 single point with band energies (3 atoms, 800 k-points, bands at 195 k-points): 53 s on 16 vCPUs (AMD EPYC).", "Together these used 3.2 vCPU-hours."]}}